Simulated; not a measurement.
{"formula": "TlIn2CrCl6", "space_group": "P2_1/c", "property": "magnetic ground state among collinear orders", "method": {"name": "r²SCAN+U+rVV10 (U = 1 eV on Cr)", "program": "dft", "known_error": "On oxides and halides with a U in our tests, it told rightly whether a magnet has a net moment or is an antiferromagnet in 158 of 184, missed measured ordered moments by 0.3 μB on average, and gave an order to 10 of 11 that really have none. Its competing phases and elements may have used any of our builds. Put on one zero, their energies agreed within 0.13 meV per atom in nine of ten, but about one magnetic run in fifty ended in another state."}, "notes": ["The moments are spins alone, and a site's is that within a sphere whose radius is about 0.4 of its atom's shortest bond.", "The values with spin–orbit coupling rest on a further run, with no atom moved and the spins started along c. All the others leave it out.", "In our tests on five chlorides and bromides, the gap in r²SCAN with a U was up to 1.5 eV too narrow."], "caution": "Some of these results are doubtful; see the notes after them.", "structure": {"cell": {"a": 6.517, "b": 8.421, "c": 11.019, "beta": 117.91}, "sites": [["Tl", "2a", 0, 0, 0], ["In", "4e", 0.1956, 0.0715, 0.7505], ["Cr", "2d", 0.5, 0, 0.5], ["Cl", "4e", 0.1724, 0.1417, 0.4816], ["Cl", "4e", 0.2708, 0.7292, 0.9074], ["Cl", "4e", 0.4201, 0.0901, 0.2796]], "relaxed_in": "r²SCAN+U+rVV10 (U = 1 eV on Cr)", "starting_structure": "a calculated one from the Alexandria database"}, "values": {"magnetic_order": "ferromagnetic", "kind_of_order_is_decided_in_this_method": true, "net_moment_μB_per_formula_unit": 3.0, "magnetisation_T": 0.13, "site_moments_μB": {"Cr": 2.74}, "with_spin_orbit": {"sizes_of_spin_moments_μB": {"Cr": 2.74}, "net_spin_moment_μB_per_formula_unit": 3.0}, "without_it_on_the_same_k_points": {"sizes_of_spin_moments_μB": {"Cr": 2.74}, "net_spin_moment_μB_per_formula_unit": 3.0}, "list_of_orders": [{"order": "parallel spins", "energy_meV_per_magnetic_atom": 0}, {"order": "spins opposed in all of the Cr–Cr pairs at 6.52 Å and none at 6.93 Å", "energy_meV_per_magnetic_atom": 1.0}, {"order": "spins opposed in half of the Cr–Cr pairs at 6.52 Å and 1/4 at 6.93 Å", "energy_meV_per_magnetic_atom": 1.3}, {"order": "spins opposed in none of the Cr–Cr pairs at 6.52 Å and half at 6.93 Å", "energy_meV_per_magnetic_atom": 1.6}]}, "ground_state": {"method": "r²SCAN+U+rVV10", "program": "dft", "energy_above_hull_meV_per_atom": 41}, "notes_on_the_results": {"notes": ["By their coarse meshes of k-points, the list's energies can be several meV off.", "This is the lowest state found from 13 collinear starts. The list's distances and energies, per Cr, are from rougher runs with fewer k-points, on the structure relaxed from parallel spins. With the full k-points, and relaxed only where that promised a gain, the best other state lies 1.0 meV per Cr higher. The list leaves out further states, from +1.7 up."]}}